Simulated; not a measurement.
{"formula": "LaBiSnO6", "space_group": "P-31c", "property": "Bader charges", "method": {"name": "r²SCAN, with Bader's analysis of the density", "program": "our DFT code", "known_error": "In our tests on over 100 crystals, our DFT code's and VASP's mean charges of an element differed by 0.01 e in the median, and by about 0.3 e at most, in perchlorates, where our DFT code's match a calculation with all the electrons."}, "notes": ["A Bader charge is not an oxidation state: in a salt it's usually smaller, and in an alloy it also counts how the atoms share the space.", "Our own script averages the atoms' charges, and gives any maximum of the density on a bond between two like atoms of a non-metal or metalloid to those atoms.", "The values leave out spin–orbit coupling.", "The remaining notes are on the crystal's structure and ground state.", "The gap in r²SCAN is typically 20 to 30% too narrow, by our tests."], "values": {"mean_charges_e": {"La": 2.3, "Bi": 2.61, "Sn": 2.55, "O": -1.24}, "mean_basin_volumes_Å3": {"La": 19.6, "Bi": 12.6, "Sn": 10.0, "O": 15.5}}, "structure": {"cell": {"a": 5.469, "c": 10.428}, "sites": [["La", "2b", 0, 0, 0], ["Bi", "2c", "1/3", "2/3", 0.25], ["Sn", "2d", "2/3", "1/3", 0.25], ["O", "12i", 0.0045, 0.3656, 0.64]], "relaxed_in": "r²SCAN", "starting_structure": "a calculated one from the Alexandria database"}, "ground_state": {"method": "r²SCAN", "program": "our DFT code", "energy_above_hull_meV_per_atom": 36, "magnetic_order": "none"}, "run_times": {"this_property": ["Our DFT code, r²SCAN single point with Bader charges (18 atoms, 196 k-points): 23 s on 4 vCPUs (AMD EPYC)."]}}